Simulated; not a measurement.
{"formula": "Ti5Pd6Zn", "space_group": "Immm", "property": "relaxed structure and formation energy", "method": {"name": "r²SCAN", "program": "dft", "known_error": "On alloys and other crystals with few anions or none in our tests, it missed measured formation enthalpies by 0.05 eV per atom and volumes by 1.5% on average. Its competing phases and elements may have used any of our builds. Put on one zero, their energies agreed within 0.13 meV per atom in nine of ten, but about one magnetic run in fifty ended in another state."}, "notes": ["A learned potential took the relaxation's first steps, and DFT finished it. No distortion of lower symmetry was looked for, except any that an order of spins or orbitals brings, so the crystal may be unstable against one.", "The hull is built from a list of measured and predicted phases of these elements, in the same method. Most of those were relaxed by a learned potential and then loosely by DFT, which in a few left the potential's cell as it was.", "In our tests the cohesive energies of 22 transition metals missed by 0.4 eV per atom on average, and a compound carries its elements' errors in proportion.", "The states at the Fermi level are averaged over about 0.1 eV.", "A label such as Ti1 counts that element's sites, in the structure's order.", "The formation energy is relative to ω-Ti (lower in r²SCAN than its usual form), fcc Pd (ferromagnetic in r²SCAN, unlike the real metal; the moments lower that metal by about 10 meV per Pd atom) and hcp Zn.", "Our list of phases has no other structure of this formula, so none was compared.", "r²SCAN can give a metal moments that are too large, or that the real one lacks, and can choose the wrong order."], "caution": "Some of these results are doubtful; see the notes after them.", "values": {"formation_energy_eV_per_atom": -0.558, "energy_above_hull_meV_per_atom": 28, "cohesive_energy_eV_per_atom": 4.68, "band_gap_eV": 0.0, "states_at_fermi_level_per_eV_per_atom": 0.78, "unenhanced_sommerfeld_coefficient_mJ_per_K2_per_mol_of_atoms": 1.83, "density_g_per_cm3": 8.6, "volume_Å3_per_atom": 15.18, "magnetic_order": "antiferromagnetic", "kind_of_order_is_decided_in_this_method": false, "net_moment_μB_per_formula_unit": 0.0, "dimensions_of_bonding": 3, "is_polar": false, "nearest_neighbours_Å": {"Pd–Zn": 2.67, "Ti–Pd": 2.71, "Ti–Ti": 2.78}, "neighbours": {"Ti1": "4 Ti at 2.78 Å and 8 Pd (4 at 2.79 and 4 at 2.83 Å) [cuboctahedron]", "Ti2": "8 Pd (4 at 2.71, 2 at 2.72 and 2 at 2.73 Å), 2 Ti at 2.86 Å and 2 Zn at 2.92 Å [cuboctahedron]", "Ti3": "8 Pd (2 at 2.76, 2 at 2.78 and 4 at 2.79 Å) and 4 Ti (2 at 2.78 and 2 at 2.86 Å) [cuboctahedron]", "Pd1": "2 Zn at 2.67 Å, 6 Ti (2 at 2.73, 2 at 2.76 and 2 at 2.83 Å) and 4 Pd at 2.86 Å [cuboctahedron]", "Pd2": "7 Ti at 2.71 to 2.79 Å, 1 Zn at 2.71 Å and 4 Pd (2 at 2.85 and 2 at 2.86 Å) [cuboctahedron]", "Zn": "8 Pd (4 at 2.67 and 4 at 2.71 Å) and 4 Ti at 2.92 Å [cuboctahedron]"}, "lowest_mixture_of_other_formulas": [{"formula": "Ti2Pd3Zn", "space_group": "P4mm", "share_of_atoms": 0.5, "formation_energy_eV_per_atom": -0.617, "structure_is_by_analogy": true}, {"formula": "Ti2Pd3", "space_group": "Cmcm", "share_of_atoms": 0.312, "formation_energy_eV_per_atom": -0.616, "structure_is_from": "the Materials Project"}, {"formula": "Ti2Pd", "space_group": "I4/mmm", "share_of_atoms": 0.188, "formation_energy_eV_per_atom": -0.453, "structure_is_from": "the Materials Project"}], "energy_above_that_mixture_meV_per_atom": 28}, "structure": {"cell": {"a": 4.037, "b": 7.462, "c": 12.097}, "sites": [["Ti", "2a", 0, 0, 0], ["Ti", "4i", 0, 0, 0.326], ["Ti", "4j", 0.5, 0, 0.1582], ["Pd", "4h", 0, 0.2333, 0.5], ["Pd", "8l", 0, 0.2571, 0.1671], ["Zn", "2d", 0.5, 0, 0.5]], "relaxed_in": "r²SCAN", "before_relaxation": {"source": "a calculated one from the Alexandria database", "space_group": "Immm", "cell": {"a": 4.046, "b": 7.548, "c": 12.122}, "sites": [["Ti", "2a", 0, 0, 0], ["Ti", "4i", 0, 0, 0.325], ["Ti", "4j", 0.5, 0, 0.156], ["Pd", "4h", 0, 0.2344, 0.5], ["Pd", "8l", 0, 0.2567, 0.1678], ["Zn", "2d", 0.5, 0, 0.5]]}}, "notes_on_the_results": {"notes": ["The magnetic order is undecided, since the lowest states are too close to rank with confidence."]}, "run_times": {"relaxation_and_ground_state": ["The learned potential PET-MAD, first guess at the structure, which DFT may not use (12 atoms): 13 s on 4 vCPUs (AMD EPYC).", "r²SCAN single point, 2 runs (12 atoms): 14 s (48 k-points, spin-polarised) and 14 s (288 k-points, light settings) on 4 vCPUs (AMD EPYC).", "r²SCAN single point, 30 runs (spin-polarised): from 8 s (12 atoms, 288 k-points, light settings) to 86 s (24 atoms, 144 k-points, light settings) on 16 vCPUs (AMD EPYC), summing to 16 min.", "r²SCAN relaxation, 3 runs (spin-polarised): from 53 s (24 atoms, 270 k-points, 6 steps) to 70 s (12 atoms, 189 k-points, 11 steps) on 16 vCPUs (AMD EPYC), summing to 3.0 min.", "r²SCAN single point (24 atoms, 144 k-points, spin-polarised, light settings): 89 s on 16 vCPUs (AMD EPYC).", "r²SCAN single point with band energies (24 atoms, 270 k-points, bands at 120 k-points, spin-polarised): 93 s on 16 vCPUs (AMD EPYC).", "Together these used 5.9 vCPU-hours."]}}